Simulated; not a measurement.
{"guest": "Sb", "face": "Ru(10-11)", "about": "Sb in place of Ru, from the face inwards. That bears on whether it gathers at the face of a growing film of Ru, or is buried in it. The face was cut from the crystal with a = 2.71, c = 4.28 Å.", "method": "Plane-wave PAW DFT in VASP 6.6.1, with its usual datasets at 450 eV. rev-vdW-DF2 made the structures, from the proposals of the learned potential PET-MAD. RPBE, BEEF-vdW and r²SCAN+rVV10 are single points on those, with all lengths scaled to each one's own lattice. The face is an ideal one, in a small cell with no other defect, and energies are electronic unless they say otherwise. The slab is Ru60, 10.5 Å thick with its lowest 20 atoms held, in a cell of 0.66 nm² by 24.1 Å. Its k-mesh is 3×3 for structures and 4×4 shifted for energies, which are extrapolated from a Gaussian smearing of 0.2 eV, and have a dipole correction. The slab's runs have no spin, and each state was tested for a magnet from one start in rev-vdW-DF2. Against rev-vdW-DF2's, lengths are +0.9% in RPBE, +0.8% in BEEF-vdW, -0.3% in r²SCAN+rVV10. The guest is counted from SbH3 less 3/2 H2, in the gas, and the atom that it replaces from solid Ru.", "search": "One Ru atom was replaced in each of 4 of its planes. At each site, PET-MAD relaxed 32 starts up to 1.5 Å off the site, and DFT the lowest one or two that stayed within 2.4 Å of it and left the other atoms on theirs. Any structure in which whole planes of the film had slid was set aside, even if lower, since these values are for the unfaulted film. The guest may be lower between the atoms, on top of the face, or where a neighbour has filled the site, none of which is sought here, and nor is any barrier.", "known_errors": ["Our check against measurements, mostly quoted ones, had only lone atoms in pure metals, with no halogen and only two on a lattice site. It added the interstitials' zero-point energies. For the deepest H's energy against the enthalpy of solution in the bulk, in 14 cases (H), rev-vdW-DF2 was off by a mean 0.11 eV (24% of their mean size), and by 21% in the changes between them, which met our mark. The first figure is 42% in RPBE, 52% in BEEF-vdW and 23% in r²SCAN+rVV10. For the face's state against the deepest, beside the enthalpy of segregation, in 15 cases (C, S, Si and H), rev-vdW-DF2 was off by a mean 0.29 eV (23% of their mean size), and by 56% in the changes between them, which missed our mark. The first figure is 25% in RPBE, 25% in BEEF-vdW and 30% in r²SCAN+rVV10. Those on a lattice site were off by 0.70 eV (50%) and 0.75 eV (79%), against measurements that we had marked beforehand as weak.", "In random samples, the differences between a case's states and tops moved by a mean 0.01 eV (1% of their mean size) and at most 0.10 eV, in 174 cases, with two more k-points each way in rev-vdW-DF2. Lone atoms' formation energies then moved by a mean 0.01 eV (1% of their mean size) and at most 0.14 eV, in 171 cases. The Bader charges' grid wasn't tested.", "Our DFT code, a second code with its own datasets, differed on the energies between states and tops by a mean 0.02 eV (1% of their mean size) and at most 0.14 eV, in 122 cases, and in r²SCAN+rVV10 by a mean 0.02 eV (1% of their mean size) and at most 0.15 eV, in 122 cases. It didn't repeat the formation energies.", "On lattice sites, a larger slab moved those differences in rev-vdW-DF2 by a mean 0.11 eV (13% of their mean size) and at most 0.53 eV, in 18 cases, and the formation energies by a mean 0.09 eV (5% of their mean size) and at most 0.59 eV, in 20 cases.", "Between the atoms, a larger slab moved those differences in rev-vdW-DF2 by a mean 0.08 eV (4% of their mean size) and at most 0.37 eV, in 9 cases, and the formation energies by a mean 0.05 eV (4% of their mean size) and at most 0.20 eV, in 9 cases.", "With three times the starts, on the same potential, 1 of 119 states and 1 of 15 tops were new or over 0.05 eV lower."], "sites": [{"site_under_the_outermost_atoms_Å": 0.0, "the_guest_lies": "in the site", "formation_energy_eV": {"rev-vdW-DF2": -3.51, "RPBE": -2.88, "BEEF-vdW": -3.28, "r²SCAN+rVV10": -3.63, "range": "0.75 eV, 23% of their mean size", "signs": "agree"}, "energy_over_that_at_4.4_Å_eV": {"rev-vdW-DF2": -3.01, "RPBE": -2.78, "BEEF-vdW": -2.71, "r²SCAN+rVV10": -3.09, "range": "0.38 eV, 13% of their mean size", "signs": "agree"}, "in_rev-vdW-DF2": {"move_off_the_site_Å": 0.46, "height_over_the_clean_face's_outermost_atoms_Å": 0.44, "nearest_neighbours_Å": {"Ru": [2.72, 2.79, 2.79, 2.82, 2.82, 2.97, 2.97, 3.02]}, "bader_charge_e": 0.2, "largest_move_of_a_film_atom_Å": 0.09, "it_and_its_neighbours_Å": "Sb 0.00 0.00 0.44; Ru 1.53 2.13 -0.27; Ru 2.18 -1.69 0.02; Ru -2.30 1.53 0.02; Ru -0.26 -2.70 -0.30; Ru -2.48 -1.10 -0.30; Ru -0.52 1.63 -1.99; Ru 1.71 0.03 -1.99; Ru -0.73 -1.01 -2.30"}}, {"site_under_the_outermost_atoms_Å": 0.3, "the_guest_lies": "in the site", "formation_energy_eV": {"rev-vdW-DF2": -3.02, "RPBE": -2.43, "BEEF-vdW": -2.82, "r²SCAN+rVV10": -3.12, "range": "0.69 eV, 24% of their mean size", "signs": "agree"}, "energy_over_that_at_4.4_Å_eV": {"rev-vdW-DF2": -2.52, "RPBE": -2.32, "BEEF-vdW": -2.25, "r²SCAN+rVV10": -2.58, "range": "0.33 eV, 14% of their mean size", "signs": "agree"}, "in_rev-vdW-DF2": {"move_off_the_site_Å": 0.62, "height_over_the_clean_face's_outermost_atoms_Å": 0.32, "nearest_neighbours_Å": {"Ru": [2.66, 2.75, 2.75, 2.81, 2.81, 3.01, 3.01, 3.2, 3.2]}, "bader_charge_e": 0.23, "largest_move_of_a_film_atom_Å": 0.1, "it_and_its_neighbours_Å": "Sb 0.00 0.00 0.32; Ru -1.54 -2.14 0.01; Ru 2.47 1.18 0.01; Ru 0.33 2.72 0.01; Ru 2.31 -1.48 -0.28; Ru -2.14 1.72 -0.28; Ru 0.26 -1.94 -1.97; Ru -1.92 -0.37 -1.97; Ru 1.81 0.22 -2.31; Ru -0.37 1.79 -2.31"}}, {"site_under_the_outermost_atoms_Å": 2.3, "the_guest_lies": "in the site", "formation_energy_eV": {"rev-vdW-DF2": -0.27, "RPBE": 0.12, "BEEF-vdW": -0.36, "r²SCAN+rVV10": -0.31, "range": "0.48 eV, 181% of their mean size", "signs": "differ"}, "energy_over_that_at_4.4_Å_eV": {"rev-vdW-DF2": 0.23, "RPBE": 0.23, "BEEF-vdW": 0.2, "r²SCAN+rVV10": 0.23, "range": "0.03 eV, 13% of their mean size", "signs": "agree"}, "in_rev-vdW-DF2": {"move_off_the_site_Å": 0.02, "height_over_the_clean_face's_outermost_atoms_Å": -2.26, "nearest_neighbours_Å": {"Ru": [2.69, 2.71, 2.71, 2.71, 2.72, 2.72, 2.72, 2.72, 2.76, 2.76, 2.8, 2.8]}, "bader_charge_e": 0.58, "largest_move_of_a_film_atom_Å": 0.16, "it_and_its_neighbours_Å": "Sb 0.00 0.00 -2.26; Ru 0.71 0.98 0.14; Ru -1.57 -2.18 -1.92; Ru -1.76 -0.05 -0.20; Ru 0.52 -1.69 -0.20; Ru 2.47 1.08 -1.92; Ru 0.24 2.68 -1.92; Ru 0.24 -2.03 -4.06; Ru -2.00 -0.42 -4.06; Ru -2.23 1.63 -2.25; Ru 2.26 -1.59 -2.25; Ru 1.80 0.15 -4.40; Ru -0.43 1.75 -4.40"}}, {"site_under_the_outermost_atoms_Å": 4.4, "the_guest_lies": "in the site", "formation_energy_eV": {"rev-vdW-DF2": -0.5, "RPBE": -0.11, "BEEF-vdW": -0.56, "r²SCAN+rVV10": -0.54, "range": "0.45 eV, 105% of their mean size", "signs": "agree"}, "in_rev-vdW-DF2": {"move_off_the_site_Å": 0.04, "height_over_the_clean_face's_outermost_atoms_Å": -4.34, "nearest_neighbours_Å": {"Ru": [2.7, 2.7, 2.71, 2.72, 2.72, 2.75, 2.77, 2.77, 2.77, 2.77, 2.81, 2.81]}, "bader_charge_e": 0.48, "largest_move_of_a_film_atom_Å": 0.13, "it_and_its_neighbours_Å": "Sb 0.00 0.00 -4.34; Ru 0.22 2.67 -3.98; Ru 2.46 1.05 -3.98; Ru -1.57 -2.18 -4.00; Ru -2.03 -0.45 -6.10; Ru 0.22 -2.07 -6.10; Ru 0.67 0.93 -1.84; Ru -2.25 1.61 -4.33; Ru 2.24 -1.63 -4.33; Ru -0.45 1.73 -6.46; Ru 1.78 0.12 -6.46; Ru 0.44 -1.75 -2.19; Ru -1.80 -0.14 -2.19"}}], "run_times": ["rev-vdW-DF2 single points on a crystal at several volumes in VASP (2 atoms): 370 s on 16 vCPUs (AMD EPYC).", "RPBE single points on a crystal at several volumes in VASP (2 atoms): 45 s on 16 vCPUs (AMD EPYC).", "BEEF-vdW single points on a crystal at several volumes in VASP (2 atoms): 384 s on 16 vCPUs (AMD EPYC).", "r²SCAN+rVV10 single points on a crystal at several volumes in VASP (2 atoms): 132 s on 16 vCPUs (AMD EPYC).", "a search with the learned potential PET-MAD, 5 runs (60 atoms): 32 to 67 s each on 16 vCPUs (AMD EPYC, Intel Xeon).", "rev-vdW-DF2 relaxation of a slab in VASP, with the learned potential PET-MAD choosing the steps, 6 runs (60 atoms): 901 to 1,790 s each on 16 vCPUs (AMD EPYC, Intel Xeon).", "rev-vdW-DF2 single point on a slab in VASP, with Bader's charges by critic2, 5 runs (60 atoms): 812 to 1,082 s each on 16 vCPUs (AMD EPYC, Intel Xeon).", "RPBE, BEEF-vdW and r²SCAN+rVV10 single points on a slab in VASP, 5 runs (60 atoms): 2,664 to 7,071 s each on 16 vCPUs (AMD EPYC, Intel Xeon).", "rev-vdW-DF2 test for spin in VASP, 5 runs (60 atoms): 2,128 to 6,128 s each on 16 vCPUs (AMD EPYC, Intel Xeon).", "rev-vdW-DF2 relaxation of a molecule, and its single points in four functionals, in VASP, 2 runs (2 to 4 atoms): 132 to 213 s each on 16 vCPUs (AMD EPYC)."]}